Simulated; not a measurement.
{"formula": "Ba3Y2O6", "space_group": "I4/mmm", "property": "Seebeck coefficient against doping and temperature", "of": {"carriers": "electrons"}, "method": {"name": "Boltzmann equation at a constant relaxation time, on r²SCAN's bands with spin–orbit coupling", "program": "The DFT code and BoltzTraP2 26.3.1", "known_error": "In our only tests with gaps over 1 eV in r²SCAN, on three oxides and TiCoSb, whose gaps reach 2.2 eV, it fell short of all 14 measured coefficients, typically by a third. Our checks add no k-points between the lines that a note describes, so a value can occasionally be off by several times what they show, above all where many bands cross near an edge, as in a supercell."}, "notes": ["Each mass is that of one parabolic band with as many electrons and the same conductivity or Seebeck coefficient.", "While one sign of carrier conducts, the coefficient depends on how the relaxation time changes with energy, and not on its length. The second set of values has scattering in proportion to the density of states, which in doped crystals missed measurements by more, nearly always falling short, and sometimes had the wrong sign.", "The highest power factor is sought among the dopings of 10¹⁷ to 10²¹ per cm³ that give the coefficient the carriers' own sign, and leave the Fermi level within 0.5 eV of the gap.", "Doping only moves the Fermi level in the static crystal's bands, which is crude at 10²¹ per cm³. Phonon drag and polarons are left out, and whether the crystal can be so doped or so heated isn't calculated.", "The remaining notes are on the crystal's structure and ground state.", "The gap in r²SCAN is typically 20 to 30% too narrow, by our tests."], "caution": "Some of these results are doubtful; see the notes after them.", "values": {"net_doping_per_cm3": [1e+18, 1e+19, 1e+20, 1e+21], "seebeck_coefficient_microvolt_per_K": {"300 K": [-558, -359, -162, -24], "600 K": [-617, -419, -221, -50], "900 K": [-652, -454, -256, -75]}, "seebeck_coefficient_with_scattering_by_density_of_states_microvolt_per_K": {"300 K": [-557, -358, -161, -22], "600 K": [-615, -417, -219, -43], "900 K": [-648, -449, -251, -59]}, "seebeck_coefficient_by_axis_microvolt_per_K": {"a": {"300 K": [-558, -359, -162, -24], "600 K": [-617, -419, -221, -49], "900 K": [-652, -454, -256, -74]}, "c": {"300 K": [null, null, -202, -101], "600 K": [-809, -613, -434, -454], "900 K": [-1082, -883, -681, -366]}}, "conductivity_over_relaxation_time_1e18_per_ohm_m_s": {"300 K": [0.021, 0.21, 2.1, 20], "600 K": [0.021, 0.21, 2.1, 20], "900 K": [0.021, 0.21, 2.1, 20]}, "conductivity_over_relaxation_time_by_axis_1e18_per_ohm_m_s": {"a": {"300 K": [0.032, 0.32, 3.2, 31], "600 K": [0.032, 0.32, 3.2, 30], "900 K": [0.032, 0.32, 3.1, 30]}, "c": {"300 K": [null, null, 0.00017, 0.0023], "600 K": [2.4e-06, 2.5e-05, 0.00028, 0.025], "900 K": [1.3e-05, 0.00013, 0.0015, 0.11]}}, "fermi_level_above_the_conduction_band_bottom_eV": {"300 K": [-0.12, -0.05, 0.02, 0.29], "600 K": [-0.27, -0.15, -0.01, 0.29], "900 K": [-0.43, -0.25, -0.06, 0.28]}, "conductivity_mass_in_electron_masses": {"300 K": [1.3, 1.3, 1.3, 1.4], "600 K": [1.3, 1.3, 1.3, 1.4], "900 K": [1.3, 1.3, 1.3, 1.4]}, "seebeck_mass_in_electron_masses": {"300 K": [1.6, 1.6, 1.5, 0.81], "600 K": [1.3, 1.3, 1.2, 0.83], "900 K": [1.1, 1.1, 1.1, 0.86]}, "highest_power_factor_over_relaxation_time_1e10_W_per_m_K2_s": {"300 K": 5.6, "600 K": 11, "900 K": 17}, "doping_at_that_power_factor_per_cm3": {"300 K": 9e+19, "600 K": 2e+20, "900 K": 3e+20}, "seebeck_coefficient_at_that_power_factor_microvolt_per_K": {"300 K": -169, "600 K": -169, "900 K": -168}, "gap_of_these_bands_eV": 3.0}, "structure": {"cell": {"a": 4.374, "c": 21.475}, "sites": [["Ba", "2a", 0, 0, 0], ["Ba", "4e", 0, 0, 0.1828], ["Y", "4e", 0, 0, 0.3987], ["O", "4e", 0, 0, 0.3001], ["O", "8g", 0, 0.5, 0.0826]], "relaxed_in": "r²SCAN", "starting_structure": "a calculated one from the Materials Project"}, "ground_state": {"method": "r²SCAN", "program": "dft", "energy_above_hull_meV_per_atom": 48, "magnetic_order": "none"}, "notes_on_the_results": {"notes": ["The bands have a gap of 3.00 eV, against a gap of 3.00 eV without spin–orbit coupling.", "Within 0.3 eV of their bottom, the conduction bands have minima at the zone-boundary point k = (0.5, 0.5, 0) (one valley). Here k is in the reciprocal axes of the conventional cell. Valleys with a barrier of under 15 meV between them count as one. Where two bands cross, the interpolation can make the crossing look like a valley.", "The sums count the calculated bands' states within 1.2 eV of the band edges, with BoltzTraP2's limit on the Fermi function's argument (fd._FD_XMAX) set to 60. For the second set, our script finds the mean squared velocity at each energy in bins of 0.005 meV, on up to eight randomly shifted k-meshes.", "BoltzTraP2 interpolated the bands from 216 k-points that symmetry leaves distinct, and misses further points near the edges by about 1 meV. The crystal's lattice planes lie up to 10.7 Å apart, so each k-point near a band edge was put on a line of 12 across the zone, at right angles to those planes. As a check, the sums were repeated with lines of half as many, and with a Fourier series that is smoother from one line to the next, each time with other random shifts. That changes the given tables of Seebeck coefficients and conductivities by 4% or less, with a coefficient's size taken as at least 86 μV/K and at most 500. Any that it changes by over 5%, or doesn't give, is null, as is an axis's coefficient wherever its conductivity is. So is any mass or power factor that rests on one, or itself changes by over 10%, or whose best doping isn't settled.", "The values without an axis are for grains of all orientations side by side. It can conduct under 5% as well along c as it does at best, so the coefficient there is of little use.", "The remaining notes are on the crystal's structure and ground state.", "Learned potentials relaxed some other structures of this formula and put them higher, and DFT didn't calculate them, so one may still be lower."]}, "run_times": {"this_property": ["r²SCAN+SOC single point with band energies, 2 runs (11 atoms, 64 k-points): 10 s (bands at 30 k-points) and 17 s (bands at 77 k-points) on 16 vCPUs (AMD EPYC).", "r²SCAN+SOC single point with band energies (11 atoms, 64 k-points, bands at 139 k-points): 70 s on 4 vCPUs (Intel Xeon).", "BoltzTraP2, band interpolation and Boltzmann transport, 3 runs (11 atoms, 14 bands): from 16 s (115 irreducible k-points) to 21 s (216 irreducible k-points) on 4 vCPUs (AMD EPYC), summing to 57 s.", "BoltzTraP2, band interpolation and search for valleys (11 atoms, 14 bands, 83 irreducible k-points): 2 s on 4 vCPUs (Intel Xeon).", "Together these used 16 vCPU-minutes."]}}